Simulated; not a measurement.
{"material": "amorphous Si₅₇C₃₇H₆ at 2.329 g/cm³", "nominal_atomic_percent": {"C": 37.0, "H": 6.0, "Si": 57.0}, "how_its_cells_were_made": "Learned potentials (NEPs) cooled 6 melts of about 102 atoms (starting temperature 3300 to 3700 K) at 29 to 460 K/ps, at the stated density. Of several coolings of each, the amorphous one of lowest energy was annealed by the learned potential PET-MAD. The amorphous ones were 5 from the NEP fitted to PBEsol. VASP, in r²SCAN+rVV10 without spin, then relaxed each glass's atoms at 0 K. Springs hindered gas molecules from forming while it was hot. The density is an input. So fast a quench leaves far more dangling bonds than a real film has, and the composition may really crystallise or unmix.", "remarks": ["Some of these results are doubtful; see the notes after them."], "cell": "Number 5 of 5. One cell's values scatter about the glass's.", "atoms_in_the_cell": {"C": 38, "H": 6, "Si": 59}, "structure": {"method": "A learned potential's quench, last relaxed in r²SCAN+rVV10 by our DFT code.", "cubic_cell_side_angstrom": 11.475, "positions_angstrom": {"C": [[9.57, 6.91, 1.23], [4.89, 10.57, 3.73], [6.16, 7.9, 4.92], [3.44, 5.08, 4.64], [7.58, 5.15, 2.97], [0.93, 4.33, 6.45], [3.83, 3.91, 7.06], [5.84, 5.31, 0.46], [10.3, 6.72, 9.45], [3.73, 4.11, 10.15], [4.15, 7.32, 11.24], [4.14, 1.95, 4.42], [0.87, 10.98, 0.13], [10.37, 2.01, 6.96], [9.43, 4.77, 7.63], [1.59, 7.97, 0.32], [1.55, 2.64, 0.5], [8.57, 4.46, 11.03], [10.68, 3.18, 10.07], [3.38, 7.79, 2.97], [10.1, 9.35, 11.25], [0.78, 6.5, 4.78], [10.52, 4.15, 1.65], [6.44, 8.08, 2.16], [6.49, 4.85, 8.67], [1.62, 2.28, 8.8], [1.4, 3.31, 3.49], [0.03, 9.19, 2.78], [1.93, 0.42, 2.91], [3.64, 10.15, 0.93], [0.56, 9.38, 8.75], [7.37, 7.17, 10.42], [10.03, 4.1, 4.58], [2.89, 5.2, 1.47], [9.23, 7.42, 4.28], [1.78, 1.4, 6.06], [10.45, 0.18, 9.1], [10.81, 1.24, 2.44]], "H": [[3.22, 0.9, 10.86], [1.77, 9.0, 4.92], [5.37, 2.42, 8.73], [2.2, 10.24, 5.86], [4.57, 8.64, 7.0], [5.85, 3.94, 5.09]], "Si": [[7.69, 9.54, 2.05], [2.08, 3.0, 7.19], [2.7, 10.95, 11.04], [5.88, 4.88, 2.23], [0.33, 9.29, 0.89], [4.67, 0.28, 5.25], [1.22, 6.24, 6.71], [2.25, 1.75, 4.25], [11.01, 3.1, 3.12], [5.35, 7.4, 6.65], [0.02, 0.68, 6.04], [6.74, 11.11, 3.55], [11.03, 5.95, 1.99], [6.95, 0.09, 5.99], [0.56, 7.43, 8.8], [2.42, 2.88, 10.27], [2.51, 3.45, 1.9], [0.18, 11.22, 3.51], [9.19, 1.23, 1.44], [1.48, 8.07, 3.81], [0.15, 3.86, 0.13], [3.69, 11.23, 2.37], [0.91, 0.99, 1.31], [3.78, 5.92, 2.99], [10.51, 6.01, 4.21], [8.87, 5.1, 1.37], [3.27, 8.38, 1.12], [6.0, 7.28, 0.31], [2.8, 11.33, 6.68], [7.03, 5.2, 10.5], [4.83, 3.83, 8.67], [9.71, 8.34, 2.65], [4.05, 5.35, 11.43], [2.42, 10.0, 8.85], [6.91, 6.77, 8.51], [2.64, 7.87, 10.12], [8.73, 10.63, 0.21], [7.39, 7.02, 3.62], [5.04, 8.65, 3.5], [8.44, 1.64, 7.36], [11.23, 10.41, 10.18], [1.61, 4.74, 4.69], [3.57, 5.74, 6.44], [7.74, 3.99, 7.34], [10.93, 10.42, 7.58], [7.27, 1.9, 2.95], [9.21, 6.66, 7.8], [1.38, 6.09, 0.71], [7.24, 9.27, 5.75], [9.38, 8.36, 6.05], [8.67, 0.68, 9.59], [9.34, 7.59, 10.91], [4.67, 2.15, 2.58], [4.41, 3.59, 5.29], [9.88, 4.8, 9.54], [11.3, 1.9, 8.79], [8.12, 3.92, 4.39], [9.1, 2.62, 10.95], [10.59, 3.81, 6.39]]}}, "density": {"method": "It's an input.", "g_per_cm3": 2.33}, "pressure": {"method": "The static pressure at that density, in r²SCAN+rVV10 by our DFT code.", "known_error": "It was within 1.5 GPa of VASP's in 19 films. It depends on the quench, and isn't a prediction of a deposited film's stress.", "gpa": -9.1}, "thermal_conductivity": {"method": "Calculated by the harmonic theory of Allen and Feldman, in r²SCAN+rVV10 without spin, by our plane-wave PAW DFT code. That relaxed the cell's atoms again at its volume, to 0.003 eV/Å, and found its force constants by perturbation theory, at 500 eV and the k-point (¼, ¼, ¼). They were interpolated to 4×4×4 wavevectors. The long-ranged forces of the Born charges are left out in this cell, where the filled and empty levels at that k-point, which may be a defect's, lie within 0.5 eV, and the levels there are smeared by 0.05 eV. A mode's diffusivity sums its couplings to the others by the heat flux, and we gave that sum's delta function a Gaussian's standard deviation of 1.4 meV, which is four spacings of the lower half of the modes. The modes have Bose–Einstein statistics, and the structure is frozen at every temperature. Anharmonicity, the long free paths of sound waves, any electrons' heat and a film's interfaces are left out.", "known_error": "It failed its check, and can read far too low. For 17 films of silicon nitride, silicon and carbon at room temperature, it gave a median 0.7 of the measured value, and 0.4 to 1.0 for eight in ten. It told them apart no better than one constant does. Hydrogenated silicon came out at a third of the measured value, and a bulk diamond-like carbon at under a tenth. Three carbon films read 0.8 to 1.5 at room temperature, and 0.4 to 0.9 at 100 K.", "cautions": ["Some of these results are doubtful; see the notes after them."], "at_300_k_w_per_m_k": 0.87, "along_x_y_and_z_at_300_k_w_per_m_k": [0.847, 0.861, 0.901], "by_temperature_w_per_m_k": {"100 K": 0.403, "150 K": 0.601, "200 K": 0.73, "250 K": 0.813, "300 K": 0.87, "400 K": 0.936, "500 K": 0.972, "600 K": 0.993}, "notes_on_the_results": {"cautions": ["In this cell, halving or doubling the Gaussian changes the value at 100 K by 17%."]}}, "notes_on_the_results": {"remarks": ["1 of the 6 melts ended with crystallites or stacked layers, and is left out."]}, "run_times": ["r²SCAN+rVV10 relaxation, perturbation theory and Allen–Feldman sums in our DFT code (103 atoms): 557 s on 16 vCPUs (AMD EPYC)."]}